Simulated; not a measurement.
{"formula": "Yb3SiO", "space_group": "Pnma", "property": "Bader charges", "method": {"name": "r²SCAN, with Bader's analysis of the density", "program": "our DFT code", "known_error": "In our tests on over 100 crystals, our DFT code's and VASP's mean charges of an element differed by 0.01 e in the median, and by about 0.3 e at most, in perchlorates, where our DFT code's match a calculation with all the electrons."}, "notes": ["A Bader charge is not an oxidation state: in a salt it's usually smaller, and in an alloy it also counts how the atoms share the space.", "Our own script averages the atoms' charges, and gives any maximum of the density on a bond between two like atoms of a non-metal or metalloid to those atoms.", "Electrons between the atoms, as in an electride, count as an atom's unless the density has a maximum there.", "The values leave out spin–orbit coupling.", "The remaining notes are on the crystal's structure and ground state.", "r²SCAN binds trivalent Yb too weakly, by about 0.6 eV for each Yb atom beyond its usual error, and divalent YbCl₂ by 0.4, in our tests against measurement."], "caution": "The crystal's structure or ground state is in some doubt; see the notes after the results.", "structure": {"cell": {"a": 6.568, "b": 9.365, "c": 6.519}, "sites": [["Yb", "4c", 0.0062, 0.25, 0.048], ["Yb", "8d", 0.2094, 0.0245, 0.7091], ["Si", "4c", 0.4718, 0.25, 0.9923], ["O", "4a", 0, 0, 0]], "relaxed_in": "r²SCAN", "starting_structure": "a calculated one from the Materials Project"}, "values": {"mean_charges_e": {"Yb": 1.27, "Si": -2.3, "O": -1.5}, "mean_basin_volumes_Å3": {"Yb": 17.1, "Si": 36.5, "O": 12.5}}, "ground_state": {"method": "r²SCAN", "program": "our DFT code", "energy_above_hull_meV_per_atom": 0, "magnetic_order": "none"}, "notes_on_the_results": {"notes": ["The remaining notes are on the crystal's structure and ground state.", "r²SCAN puts ytterbium's filled 4f states too high, which often closes a gap. In that functional the crystal's electrons nearly fill whole bands, so the real one may well be a semiconductor.", "Spin–orbit coupling takes the ground state's density of states at the Fermi level from 0.35 to 5.04 per eV per atom. So large a change may come from a sharp peak, and is then unreliable."]}, "run_times": {"this_property": ["Our DFT code, r²SCAN single point with Bader charges (20 atoms, 216 k-points): 70 s on 16 vCPUs (AMD EPYC)."]}}